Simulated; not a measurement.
{"formula": "ZrPt3", "space_group": "P6_3/mmc", "property": "Seebeck coefficient against doping and temperature", "of": {"carriers": "holes"}, "method": {"name": "Boltzmann equation at a constant relaxation time, on r²SCAN's bands with spin–orbit coupling", "program": "The DFT code and BoltzTraP2 26.3.1", "known_error": "In our tests on six undoped semimetals at 300 K, it had the wrong sign in four, and missed the measured coefficients by 9 to 177 μV/K. In later tests with the DFT code on ScAs and WSi₂, whose bands overlap by over 1 eV, it had the right signs, and missed their small coefficients by up to 7 μV/K. Our only test on a doped crystal whose bands overlap by over 0.1 eV in r²SCAN was Cu₃SbSe₄, which is really a semiconductor, and there it missed measured coefficients by up to 340 μV/K. Our checks add no k-points between the lines that a note describes, so a value can occasionally be off by several times what they show, above all where many bands cross near an edge, as in a supercell."}, "notes": ["Each mass is that of one parabolic band with as many holes and the same conductivity or Seebeck coefficient. Those are of the holes alone, and count the undoped crystal's own among them.", "The values without an axis are for grains of all orientations side by side.", "While one sign of carrier conducts, the coefficient depends on how the relaxation time changes with energy, and not on its length. The second set of values has scattering in proportion to the density of states, which in doped crystals missed measurements by more, nearly always falling short, and sometimes had the wrong sign. Among undoped semimetals it had the measured sign in CoSi, NbP, NbAs, TaAs and ScAs, but on r²SCAN's bands not in Fe₂VAl.", "Doping only moves the Fermi level in the static crystal's bands, which is crude at 10²¹ per cm³. Phonon drag and polarons are left out, and whether the crystal can be so doped or so heated isn't calculated."], "caution": "Some of these results are doubtful; see the notes after them.", "values": {"net_doping_per_cm3": [1e+18, 1e+19, 1e+20, 1e+21], "seebeck_coefficient_microvolt_per_K": {"300 K": [-4, -4, -4, 0], "600 K": [-5, -5, -5, 13], "900 K": [2, 2, 3, 25]}, "seebeck_coefficient_with_scattering_by_density_of_states_microvolt_per_K": {"300 K": [13, 13, 13, -22], "600 K": [21, 21, 19, -23], "900 K": [18, 18, 16, -17]}, "seebeck_coefficient_by_axis_microvolt_per_K": {"a": {"300 K": [6, 6, 7, 8], "600 K": [16, 16, 16, 28], "900 K": [32, 32, 33, 48]}, "c": {"300 K": [-15, -15, -16, -16], "600 K": [-28, -28, -29, -14], "900 K": [-31, -31, -30, -11]}}, "conductivity_over_relaxation_time_1e18_per_ohm_m_s": {"300 K": [75, 75, 74, 69], "600 K": [75, 75, 74, 73], "900 K": [76, 76, 76, 78]}, "conductivity_over_relaxation_time_by_axis_1e18_per_ohm_m_s": {"a": {"300 K": [57, 57, 58, 69], "600 K": [58, 58, 59, 70], "900 K": [59, 59, 60, 72]}, "c": {"300 K": [110, 110, 110, 68], "600 K": [110, 110, 110, 79], "900 K": [110, 110, 110, 92]}}, "undoped_seebeck_coefficient_microvolt_per_K": {"300 K": -4, "600 K": -5, "900 K": 2}, "undoped_seebeck_coefficient_with_scattering_by_density_of_states_microvolt_per_K": {"300 K": 13, "600 K": 21, "900 K": 18}, "undoped_seebeck_coefficient_by_axis_microvolt_per_K": {"a": {"300 K": 6, "600 K": 16, "900 K": 32}, "c": {"300 K": -15, "600 K": -28, "900 K": -31}}, "undoped_conductivity_over_relaxation_time_1e18_per_ohm_m_s": {"300 K": 75, "600 K": 75, "900 K": 76}, "undoped_conductivity_over_relaxation_time_by_axis_1e18_per_ohm_m_s": {"a": {"300 K": 57, "600 K": 58, "900 K": 59}, "c": {"300 K": 110, "600 K": 110, "900 K": 110}}, "undoped_carriers_of_each_sign_per_cm3": {"300 K": 5.2e+20, "600 K": 5.6e+20, "900 K": 6.6e+20}, "fermi_level_below_the_valence_band_top_eV": {"300 K": [0.49, 0.49, 0.5, 0.67], "600 K": [0.49, 0.49, 0.51, 0.65], "900 K": [0.5, 0.5, 0.51, 0.62]}, "conductivity_mass_in_electron_masses": {"300 K": [0.29, 0.29, 0.3, 0.43], "600 K": [0.31, 0.31, 0.32, 0.46], "900 K": [0.37, 0.37, 0.38, 0.52]}, "seebeck_mass_in_electron_masses": {"300 K": [0.4, 0.4, 0.39, 0.17], "600 K": [0.41, 0.41, 0.4, 0.54], "900 K": [0.51, 0.51, 0.52, 0.76]}, "highest_power_factor_over_relaxation_time_1e10_W_per_m_K2_s": {"600 K": 1.2, "900 K": 5.1}, "doping_at_that_power_factor_per_cm3": {"600 K": 1e+21, "900 K": 1e+21}, "seebeck_coefficient_at_that_power_factor_microvolt_per_K": {"600 K": 13, "900 K": 25}, "overlap_of_these_bands_eV": 0.67}, "structure": {"cell": {"a": 5.688, "c": 9.296}, "sites": [["Zr", "2a", 0, 0, 0], ["Zr", "2c", "1/3", "2/3", 0.25], ["Pt", "6g", 0.5, 0, 0], ["Pt", "6h", 0.8298, 0.6596, 0.25]], "relaxed_in": "r²SCAN", "starting_structure": "a calculated one from the Materials Project"}, "ground_state": {"method": "r²SCAN", "program": "dft", "energy_above_hull_meV_per_atom": 0, "magnetic_order": "none"}, "notes_on_the_results": {"notes": ["The undoped crystal's own electrons and holes change the coefficient by 10 μV/K or more up to 10²⁰ per cm³ at 300 K, up to 10²¹ at 600 K and up to 10²¹ at 900 K, and the second set's often at heavier doping and lower temperature too. Those values, of which some even have their sign reversed, hang on the overlap, and on giving electrons and holes the same relaxation time.", "The bands have an overlap of 0.67 eV, against an overlap of 0.85 eV without spin–orbit coupling. A narrow gap or an overlap can change much with the method, and these results with it.", "Within 0.3 eV of their top, the valence bands have maxima at a point near k = (0, 0, 0.17) (2 valleys) and at Γ (one valley, 0.11 eV lower). Here k is in the reciprocal axes of the conventional cell. Valleys with a barrier of under 15 meV between them count as one. Where two bands cross, the interpolation can make the crossing look like a valley.", "The sums count the calculated bands' states within 1.2 eV of the band edges, with BoltzTraP2's limit on the Fermi function's argument (fd._FD_XMAX) set to 60. For the second set, our script finds the mean squared velocity at each energy in bins of 0.005 meV, on up to eight randomly shifted k-meshes.", "BoltzTraP2 interpolated the bands from 1,848 k-points that symmetry leaves distinct, and misses further points in and around the overlap by about 2 meV. The crystal's lattice planes lie up to 9.3 Å apart, so each k-point near a band edge was put on a line of 16 across the zone, at right angles to those planes. As a check, the sums were repeated with lines of half as many, and with a Fourier series that is smoother from one line to the next, and on a coarser mesh of the interpolated bands, each time with other random shifts. That changes the given tables of Seebeck coefficients and conductivities by 1% or less, with a coefficient's size taken as at least 86 μV/K and at most 500.", "If the real crystal has a gap, even HSE06 may leave it too narrow or closed, since the structure was relaxed without one, which can move the bonds that set it.", "The undoped values hang on the overlap, and the coefficient above all on the assumption that electrons and holes have the same relaxation time. At 300 and 600 K the two sets disagree even in its sign, so the bands alone don't settle it.", "The highest power factor is sought among the dopings of 10¹⁷ to 10²¹ per cm³ that give the coefficient the carriers' own sign, and leave the Fermi level within 0.5 eV of the overlap. At 600 and 900 K it is still rising at one of those limits. At 300 K there is no such doping. At 600 and 900 K its coefficient is under 100 μV/K in size, so the carriers' own conduction of heat would leave a poor thermoelectric."]}, "run_times": {"this_property": ["r²SCAN+SOC single point with band energies, 6 runs (16 atoms, 320 k-points): from 59 s (bands at 24 k-points) to 92 s (bands at 135 k-points) on 16 vCPUs (AMD EPYC), summing to 8.2 min.", "r²SCAN+SOC single point with band energies, 9 runs (16 atoms, 320 k-points): from 93 s (bands at 139 k-points) to 3.4 min (bands at 138 k-points) on 16 vCPUs (Intel Xeon), summing to 19 min.", "BoltzTraP2, band interpolation and Boltzmann transport, 4 runs (16 atoms, 25 bands): from 66 s to 2.3 min (both of those: 1,848 irreducible k-points) on 4 vCPUs (AMD EPYC), summing to 6.7 min.", "BoltzTraP2, band interpolation and search for valleys (16 atoms, 25 bands, 608 irreducible k-points): 14 s on 4 vCPUs (AMD EPYC).", "Together these used 7.8 vCPU-hours."]}}